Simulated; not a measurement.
{"formula": "Pd2AgZn3", "space_group": "P4/mmm", "property": "plasma frequency and Fermi velocity", "method": {"name": "r²SCAN", "program": "The DFT code and BoltzTraP2 26.3.1", "known_error": "In our tests on 28 metals, its plasma frequencies missed the measured ones by 13% in the median and were mostly too high, most of all in the magnets Fe and FeSn, at 1.7 and 2.6 times the measured."}, "notes": ["BoltzTraP2 interpolated the bands from 1360 irreducible k-points. The sums over the Fermi surface are at 300 K, without spin–orbit coupling. The plasma frequency is Drude's, unscreened. All electrons are taken to have one mean free path λ, which isn't calculated. Correlations that make electrons heavier are left out."], "structure": {"cell": {"a": 2.925, "c": 10.159}, "sites": [["Pd", "2g", 0, 0, 0.3397], ["Ag", "1a", 0, 0, 0], ["Zn", "1d", 0.5, 0.5, 0.5], ["Zn", "2h", 0.5, 0.5, 0.1804]], "relaxed_in": "r²SCAN", "starting_structure": "a calculated one from the Alexandria database"}, "values": {"plasma_frequency_eV": 7.37, "rms_fermi_velocity_1e5_m_per_s": 10.5, "resistivity_times_mean_free_path_1e-16_ohm_m2": 10.1, "lowest_plasma_frequency_eV": 6.9, "highest_plasma_frequency_eV": 8.23, "resistivity_times_mean_free_path_along_best_axis_1e-16_ohm_m2": 9.04, "resistivity_times_mean_free_path_along_worst_axis_1e-16_ohm_m2": 10.7}, "ground_state": {"method": "r²SCAN", "program": "dft", "energy_above_hull_meV_per_atom": 25, "magnetic_order": "none"}, "notes_on_the_results": {"notes": ["The plasma frequency is 6.90 eV in the ab plane and 8.23 along c, with a root mean square of 7.37. On their own k-mesh, these sums have 0.27 states per eV and atom at the Fermi level.", "The resistivity times λ is 10.7 × 10⁻¹⁶ Ω m² in the ab plane and 9.04 along c, with a harmonic mean of 10.1."]}, "run_times": {"this_property": ["r²SCAN single point with band energies, 5 runs (6 atoms, 484 k-points): from 13 s (bands at 98 k-points) to 27 s (bands at 320 k-points) on 4 vCPUs (AMD EPYC), summing to 1.7 min.", "r²SCAN single point with band energies, 2 runs (6 atoms, 484 k-points): 8 s (bands at 546 k-points) and 11 s (bands at 1,360 k-points) on 16 vCPUs (AMD EPYC).", "BoltzTraP2, band interpolation and Boltzmann transport, 4 runs (6 atoms, 6 bands): from 15 s (98 irreducible k-points) to 24 s (1,360 irreducible k-points) on 4 vCPUs (AMD EPYC), summing to 72 s.", "Together these used 17 vCPU-minutes."]}}